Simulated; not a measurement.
{"formula": "CoFeAlS4", "space_group": "P4_122", "property": "effective masses", "method": {"name": "r²SCAN without spin–orbit coupling or phonons, as the bare bands' conductivity masses, averaged over each edge's carriers at 300 K", "program": "The DFT code and BoltzTraP2 26.3.1"}, "notes": ["A carrier's mass is the harmonic mean over directions.", "The distance to the next band is the least at one k-point, among the states within 0.1 eV of the edge.", "The masses are averaged over magnetic domains.", "The moments are held in their order, which a real crystal may have lost at 300 K. Another order, even of nearly the same energy, can halve or double a heavy mass.", "The remaining notes are on the crystal's structure and ground state.", "r²SCAN's large moments can open a gap in a chalcogenide or pnictide of Fe, Co or Ni that is really a metal, as FeSe is, though a real gap may also be over twice as wide.", "r²SCAN can choose the wrong magnetic order, or give one to a crystal that really has none."], "caution": "Some of these results are doubtful; see the notes after them.", "values": {"electron_mass_mₑ": 5.0, "electron_masses_by_direction_mₑ": {"in the ab plane": 4.0, "along c": 9.8}, "electron_density_of_states_mass_mₑ": 4.8, "effective_density_of_conduction_states_at_300_K_per_cm3": 2.7e+20, "distance_to_the_next_conduction_band_of_its_spin_eV": 0.0, "hole_mass_mₑ": 6.7, "hole_masses_by_direction_mₑ": {"in the ab plane": 5.9, "along c": 9.3}, "hole_density_of_states_mass_mₑ": 7.4, "effective_density_of_valence_states_at_300_K_per_cm3": 5e+20, "distance_to_the_next_valence_band_of_its_spin_eV": 0.0}, "structure": {"cell": {"a": 6.932, "c": 9.69}, "sites": [["Co", "4a", 0, 0.244, 0], ["Fe", "4c", 0.2494, 0.2494, 0.375], ["Al", "4b", 0.5, 0.2419, 0], ["S", "8d", 0.0182, 0.2363, 0.7643], ["S", "8d", 0.2403, 0.4728, 0.996]], "relaxed_in": "r²SCAN", "starting_structure": "a calculated one from the Open Quantum Materials Database"}, "ground_state": {"method": "r²SCAN", "program": "dft", "energy_above_hull_meV_per_atom": 15, "magnetic_order": "antiferromagnetic"}, "notes_on_the_results": {"notes": ["The gap of these bands, 0.45 eV, is well under HSE06's, 2.09, but HSE06 can overstate the gaps of such compounds, so either may be the nearer.", "The real crystal may be a metal, without these band edges.", "The magnetic cell is twice as large as the crystal's primitive cell. That folds the bands, so the next band can be the same one, brought from another wavevector."], "on_the_method": {"known_error": "We have no test on magnets or on bands as narrow as its electrons' and holes', whose masses depend strongly on the functional, and whose real carriers often hop as small polarons."}}, "run_times": {"this_property": ["r²SCAN single point with band energies, 9 runs (56 atoms, 96 k-points, spin-polarised): from 4.4 min (bands at 1 k-point) to 12 min (bands at 160 k-points) on 16 vCPUs (AMD EPYC), summing to 76 min.", "BoltzTraP2, band interpolation and Boltzmann transport (56 atoms, 28 bands, 287 irreducible k-points): 10 s on 4 vCPUs (Intel Xeon).", "Together these used 20 vCPU-hours."]}}